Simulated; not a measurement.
{"case": "Cu as an interstitial at the interface of In₀.₅Ga₀.₅P on GaAs(001)", "method": "The results below are calculated by density functional theory, and not measured. Each follows the name of its functional. The learned potential PET-MAD relaxed 86 starting structures. From its lowest, the roomiest holes and displacements of the best, r²SCAN in our DFT code (PAW, 500 eV, Gaussian smearing of 0.1 eV) relaxed 36 to 0.02 eV/Å on a shifted 3×3 k-mesh, and gave the listed sites' values on 7×7. The cell keeps the clean superlattice's size. HSE06, also in our DFT code, ran on the whole cell at r²SCAN's structures. Its value is its difference from r²SCAN on 2×2, added to r²SCAN's. Taking that on 2×2 with another shift instead moves the energies and shifts that are given by up to 0.02 eV. Band edges are the bulk crystal's in the same functional, placed in the cell by the potential at its atoms. For the lower density, only each region's lowest site, and any undistorted rival of a distorted one, were relaxed again by r²SCAN in a wider cell, with spin where they had it and values on 4×4. The meshes leave a change of under about 0.03 eV between the densities unresolved. A site has spin only where a moment is given. Nothing has spin–orbit coupling.", "check_against_measurements": "Eight partition energies, of B, P and As between Si or Ge and SiGe and of Be and Zn at junctions on GaAs and InP, were compared with values worked out from measured concentrations, after scaling to the measured alloy where that differed. r²SCAN had the preferred side right in all eight and missed them by 0.05 eV (root mean square), and HSE06 by 0.07 eV, against 0.12 eV for guessing no preference. Arsenic was tested only against Ge, and the values on Si are means over two ordered alloys, of which that with 25% Ge gave P no preference. No measurement tested the segregation energies to the interface itself, the shifts, the offsets, any interstitial, any other dopant or host, or any other sort of junction.", "numerical_checks": "In 13 cases at such junctions, r²SCAN single points in VASP came within 0.02 eV of our DFT code's for one segregation energy each and any shift, and a finer k-mesh moved those by up to 0.02 eV. A longer search found no lower site for that energy. In eight more, with Li, Na, Cu, Br, Tl, Pb, Sc and Cd, r²SCAN in VASP came within 0.03 eV.", "limits": "This is one ordered interface at 0 K, with one dopant atom in each cell. It has no steps, dislocations, vacancies, clusters or second phases, which can dominate a real sample, and nothing tests whether so much of the dopant would dissolve.", "interface": "Calculated figures here are r²SCAN's, unless another method is named. The cell is a coherent (001) superlattice of 30 Å of GaAs and 27 Å of In₀.₅Ga₀.₅P, in the zinc-blende structure, at r²SCAN's lattice constant of GaAs (a = 5.667 Å). The In₀.₅Ga₀.₅P is compressed by 0.2% in the plane. The In₀.₅Ga₀.₅P is an ordered stand-in for the random alloy, in which every P has two In and two Ga neighbours. Its cations have the CuAu order, along an axis in the interface's plane. At both interfaces the GaAs ends in As, which bonds to In and Ga. The atoms and the period were relaxed in r²SCAN from the ideal lattice's sites. No intermixed or stepped interface was tried, and there are no dislocations.", "definitions": "The segregation energy is that of the cell with Cu on the lowest site found at the interface, less that with it on the lowest found in one side's interior, both as an interstitial. It is negative where the dopant prefers the interface, which reaches from about 2.9 Å under the boundary to 2.9 Å over it. The boundary is the height at which GaAs, below, meets In₀.₅Ga₀.₅P. The energies in sites count from that lowest site at the interface. Every cell is neutral and has one dopant, so in an interior too the dopants form a sheet. Its carriers can pass to the other side, 1 to 2 nm away, so that reference isn't a bulk crystal's at a set Fermi level. The shift is the rise that the dopant gives to the bands of In₀.₅Ga₀.₅P against those of GaAs, from the electrostatic potential at each side's deep atoms, followed along its slope to the boundary. Only one of the cell's two interfaces is doped. An offset is the edge of In₀.₅Ga₀.₅P less that of GaAs. It wasn't tried in place of As, Ga, In or P, where it may lie lower.", "dopant_density_in_1e14_per_cm2": 1.56, "segregation_energy_eV": {"from the interior of GaAs": {"r2SCAN": -0.22, "HSE06": -0.08}, "from the interior of In₀.₅Ga₀.₅P": {"r2SCAN": 0.02, "HSE06": 0.07}}, "band_offset_shift_eV": {"r2SCAN": null, "HSE06": null}, "lowest_site_at_the_interface": {"relaxed_in": "r2SCAN", "place": "the interface", "sort": "as an interstitial", "height_over_the_boundary_A": 3.6, "neighbours": "4 P at 2.38 to 2.39 Å, 4 Ga at 2.87 to 2.92 Å and 2 In at 2.91 to 2.92 Å"}, "partition_energy_eV": {"inside In₀.₅Ga₀.₅P less inside GaAs": {"r2SCAN": -0.24, "HSE06": -0.16}}, "band_offsets_eV": {"r2SCAN": {"clean": {"valence": -0.23, "conduction": 0.2}}, "HSE06": {"clean": {"valence": -0.27, "conduction": 0.16}}}, "at_a_lower_density_in_r2SCAN": {"dopant_density_in_1e14_per_cm2": 0.78, "segregation_energy_eV": {"from the interior of GaAs": -0.21, "from the interior of In₀.₅Ga₀.₅P": -0.04}, "band_offset_shift_eV": null, "neighbours_at_the_interface": "4 P at 2.39 to 2.41 Å, 4 Ga at 2.87 to 2.93 Å and 2 In at 2.90 to 2.93 Å"}, "sites": [{"relaxed_in": "r2SCAN", "place": "the interior of GaAs", "sort": "as an interstitial", "height_over_the_boundary_A": -16.3, "neighbours": "4 As at 2.50 Å and 6 Ga at 2.85 to 2.87 Å", "counts_as_the_interface": false, "energy_eV": {"r2SCAN": 0.22, "HSE06": 0.08}}, {"relaxed_in": "r2SCAN", "place": "the interior of GaAs", "sort": "as an interstitial", "height_over_the_boundary_A": -14.7, "neighbours": "4 Ga at 2.47 to 2.70 Å and 3 As at 2.58 to 2.69 Å", "counts_as_the_interface": false, "energy_eV": {"r2SCAN": 0.36}}, {"relaxed_in": "r2SCAN", "place": "the interface", "sort": "as an interstitial", "height_over_the_boundary_A": -2.0, "neighbours": "4 As at 2.51 to 2.57 Å, 1 In at 2.80 Å and 4 Ga at 2.85 to 2.86 Å", "counts_as_the_interface": true, "energy_eV": {"r2SCAN": 0.12}, "band_offset_shift_eV": {"r2SCAN": null}}, {"relaxed_in": "r2SCAN", "place": "the interface", "sort": "as an interstitial", "height_over_the_boundary_A": 0.8, "neighbours": "2 P at 2.38 Å, 2 As at 2.55 Å, 4 Ga at 2.86 to 2.94 Å and 2 In at 2.90 to 2.91 Å", "counts_as_the_interface": true, "energy_eV": {"r2SCAN": 0.1}, "band_offset_shift_eV": {"r2SCAN": null}}, {"relaxed_in": "r2SCAN", "place": "the interface", "sort": "as an interstitial", "height_over_the_boundary_A": 0.9, "neighbours": "2 P at 2.45 Å, 2 As at 2.64 Å, 3 In at 2.75 to 2.90 Å and 2 Ga at 2.83 to 2.84 Å", "counts_as_the_interface": true, "energy_eV": {"r2SCAN": 0.04, "HSE06": -0.04}, "band_offset_shift_eV": {"r2SCAN": null, "HSE06": null}}, {"relaxed_in": "r2SCAN", "place": "the interface", "sort": "as an interstitial", "height_over_the_boundary_A": 3.6, "neighbours": "4 P at 2.38 to 2.39 Å, 4 Ga at 2.87 to 2.92 Å and 2 In at 2.91 to 2.92 Å", "counts_as_the_interface": true, "energy_eV": {"r2SCAN": 0.0, "HSE06": 0.0}, "band_offset_shift_eV": {"r2SCAN": null, "HSE06": null}}, {"relaxed_in": "r2SCAN", "place": "the interior of In₀.₅Ga₀.₅P", "sort": "as an interstitial", "height_over_the_boundary_A": 12.1, "neighbours": "4 P at 2.52 to 2.53 Å, 2 Ga at 2.83 Å and 4 In at 2.89 to 2.91 Å", "counts_as_the_interface": false, "energy_eV": {"r2SCAN": -0.02, "HSE06": -0.07}}, {"relaxed_in": "r2SCAN", "place": "the interior of In₀.₅Ga₀.₅P", "sort": "as an interstitial", "height_over_the_boundary_A": 12.1, "neighbours": "4 P at 2.38 Å, 4 Ga at 2.88 to 2.92 Å and 2 In at 2.91 to 2.92 Å", "counts_as_the_interface": false, "energy_eV": {"r2SCAN": 0.0}}], "change_in_an_electrons_potential_energy": {"about": "In r²SCAN, with the dopant on that lowest site: the median over the other atoms in slices of 4 Å, against the deep atoms of GaAs.", "height_over_the_boundary_A": [-29, -26, -22, -18, -13, -10, -6, -2, 2, 6, 10, 14, 18, 22, 26], "eV": [0.01, 0.01, 0.01, 0.01, 0.0, -0.02, -0.06, -0.13, -0.26, -0.23, -0.13, -0.07, -0.03, 0.0, 0.01]}, "why_null": ["For r²SCAN's shift, HSE06's shift, the lower density's shift and a shift in sites: the doped cell has a partly filled band or bent bands, so that the shift depends on where it's read."], "structures": {"about": "Cartesian positions in Å, both relaxed in r²SCAN. The doped one has the lowest site at the interface, and began from PET-MAD's relaxed structure. Atoms count from 1.", "cell": [[8.0147, 0.0, 0.0], [0.0, 8.0147, 0.0], [0.0, 0.0, 56.9266]], "boundary_z": 29.83, "clean": ["As 4.111 2.027 0.758", "As 0.104 6.034 0.758", "As 3.902 5.989 0.758", "As -0.105 1.981 0.758", "Ga 0.000 0.000 2.186", "Ga 4.007 4.008 2.186", "Ga 4.007 0.001 2.144", "Ga -0.001 4.008 2.144", "As 2.012 0.024 3.584", "As 6.020 4.031 3.584", "As 6.001 -0.023 3.584", "As 1.994 3.984 3.584", "Ga 2.003 2.004 5.021", "Ga 6.010 6.011 5.021", "Ga 2.003 6.011 4.979", "Ga 6.011 2.004 4.979", "As 4.016 2.007 6.417", "As 0.009 6.014 6.417", "As 3.998 6.009 6.417", "As -0.009 2.001 6.417", "Ga 0.000 0.000 7.835", "Ga 4.007 4.008 7.836", "Ga 4.007 0.000 7.831", "Ga -0.001 4.008 7.831", "As 2.004 0.003 9.249", "As 6.011 4.010 9.250", "As 6.010 -0.002 9.250", "As 2.002 4.005 9.250", "Ga 2.003 2.004 10.668", "Ga 6.010 6.011 10.668", "Ga 2.003 6.011 10.664", "Ga 6.011 2.004 10.664", "As 4.008 2.004 12.082", "As 0.001 6.011 12.082", "As 4.006 6.011 12.082", "As -0.001 2.004 12.082", "Ga 0.000 0.000 13.499", "Ga 4.007 4.007 13.499", "Ga 4.007 0.000 13.499", "Ga 0.000 4.007 13.499", "As 2.003 0.000 14.915", "As 6.010 4.007 14.915", "As 6.011 0.000 14.915", "As 2.004 4.007 14.915", "Ga 2.004 2.003 16.332", "Ga 6.011 6.011 16.332", "Ga 2.003 6.011 16.332", "Ga 6.011 2.004 16.332", "As 4.007 2.002 17.748", "As 0.000 6.009 17.748", "As 4.007 6.012 17.748", "As 0.000 2.004 17.748", "Ga 0.000 -0.001 19.162", "Ga 4.007 4.007 19.162", "Ga 4.007 0.000 19.167", "Ga 0.000 4.007 19.167", "As 2.001 -0.002 20.581", "As 6.008 4.006 20.581", "As 6.013 0.000 20.581", "As 2.006 4.008 20.581", "Ga 2.003 2.003 21.995", "Ga 6.011 6.011 21.995", "Ga 2.003 6.010 21.999", "Ga 6.010 2.003 22.000", "As 4.004 1.994 23.413", "As -0.003 6.001 23.413", "As 4.009 6.020 23.413", "As 0.002 2.012 23.414", "Ga -0.001 -0.001 24.809", "Ga 4.007 4.007 24.809", "Ga 4.006 0.000 24.851", "Ga -0.001 4.007 24.851", "As 1.979 -0.009 26.246", "As 5.987 3.998 26.246", "As 6.033 0.009 26.246", "As 2.026 4.016 26.246", "Ga 2.003 2.004 27.644", "Ga 6.010 6.011 27.644", "Ga 2.002 6.011 27.686", "Ga 6.010 2.003 27.686", "As 3.983 1.899 29.072", "As -0.024 5.906 29.072", "As 4.029 6.116 29.072", "As 0.022 2.108 29.071", "In -0.001 0.000 30.570", "In 4.006 4.007 30.571", "Ga 4.006 0.000 30.624", "Ga -0.001 4.007 30.624", "P 2.076 -0.110 32.015", "P 6.084 3.898 32.015", "P 5.936 0.110 32.015", "P 1.929 4.117 32.015", "In 2.003 2.004 33.413", "In 6.010 6.012 33.413", "Ga 2.002 6.011 33.458", "Ga 6.010 2.004 33.458", "P 4.082 1.916 34.856", "P 0.075 5.923 34.856", "P 3.931 6.100 34.856", "P -0.077 2.092 34.856", "In -0.001 0.000 36.274", "In 4.006 4.008 36.274", "Ga 4.006 0.000 36.279", "Ga -0.001 4.008 36.279", "P 2.088 -0.088 37.697", "P 6.095 3.919 37.697", "P 5.925 0.089 37.697", "P 1.918 4.096 37.697", "In 2.003 2.004 39.115", "In 6.010 6.011 39.115", "Ga 2.003 6.011 39.119", "Ga 6.010 2.004 39.119", "P 4.091 1.918 40.537", "P 0.084 5.926 40.537", "P 3.922 6.097 40.537", "P -0.086 2.090 40.537", "In -0.001 0.001 41.958", "In 4.007 4.008 41.958", "Ga 4.007 0.000 41.958", "Ga 0.000 4.008 41.958", "P 2.089 -0.085 43.378", "P 6.097 3.922 43.378", "P 5.924 0.086 43.378", "P 1.917 4.094 43.378", "In 2.003 2.004 44.798", "In 6.010 6.011 44.799", "Ga 2.003 6.012 44.799", "Ga 6.010 2.004 44.798", "P 4.093 1.919 46.219", "P 0.085 5.927 46.219", "P 3.921 6.096 46.219", "P -0.087 2.089 46.219", "In 0.000 0.001 47.642", "In 4.007 4.008 47.642", "Ga 4.007 0.000 47.637", "Ga 0.000 4.008 47.637", "P 2.092 -0.084 49.060", "P 6.099 3.923 49.060", "P 5.922 0.085 49.060", "P 1.915 4.093 49.060", "In 2.003 2.004 50.482", "In 6.010 6.011 50.482", "Ga 2.003 6.012 50.477", "Ga 6.010 2.004 50.477", "P 4.095 1.928 51.900", "P 0.088 5.936 51.900", "P 3.918 6.087 51.900", "P -0.089 2.080 51.900", "In -0.001 0.000 53.343", "In 4.007 4.008 53.343", "Ga 4.007 0.000 53.299", "Ga 0.000 4.008 53.299", "P 2.113 -0.073 54.741", "P 6.120 3.934 54.742", "P 5.901 0.074 54.741", "P 1.894 4.081 54.742", "In 2.003 2.004 56.186", "In 6.010 6.012 56.186", "Ga 2.003 6.011 56.133", "Ga 6.010 2.004 56.133"], "doped": ["As 4.139 2.055 0.774", "As 0.132 6.062 0.774", "As 3.928 6.015 0.774", "As -0.079 2.008 0.774", "Ga 0.027 0.028 2.199", "Ga 4.034 4.035 2.199", "Ga 4.034 0.028 2.156", "Ga 0.027 4.035 2.156", "As 2.040 0.052 3.593", "As 6.047 4.059 3.593", "As 6.028 0.004 3.593", "As 2.021 4.011 3.593", "Ga 2.030 2.031 5.028", "Ga 6.038 6.039 5.028", "Ga 2.030 6.039 4.985", "Ga 6.038 2.031 4.985", "As 4.043 2.034 6.420", "As 0.036 6.042 6.420", "As 4.024 6.036 6.420", "As 0.017 2.029 6.420", "Ga 0.026 0.028 7.836", "Ga 4.034 4.035 7.836", "Ga 4.034 0.028 7.831", "Ga 0.026 4.035 7.831", "As 2.031 0.030 9.247", "As 6.038 4.038 9.247", "As 6.036 0.025 9.247", "As 2.029 4.032 9.247", "Ga 2.030 2.031 10.663", "Ga 6.037 6.038 10.663", "Ga 2.030 6.038 10.658", "Ga 6.037 2.031 10.658", "As 4.034 2.031 12.074", "As 0.027 6.038 12.074", "As 4.032 6.038 12.074", "As 0.025 2.031 12.074", "Ga 0.025 0.027 13.487", "Ga 4.033 4.034 13.488", "Ga 4.033 0.027 13.487", "Ga 0.025 4.034 13.488", "As 2.029 0.027 14.901", "As 6.036 4.034 14.902", "As 6.037 0.026 14.901", "As 2.029 4.034 14.902", "Ga 2.028 2.030 16.314", "Ga 6.036 6.038 16.314", "Ga 2.029 6.038 16.314", "Ga 6.036 2.030 16.314", "As 4.032 2.028 17.728", "As 0.025 6.036 17.728", "As 4.032 6.038 17.728", "As 0.025 2.030 17.728", "Ga 0.024 0.025 19.140", "Ga 4.032 4.033 19.138", "Ga 4.031 0.025 19.144", "Ga 0.024 4.033 19.142", "As 2.026 0.023 20.557", "As 6.033 4.031 20.553", "As 6.037 0.026 20.557", "As 2.030 4.033 20.554", "Ga 2.028 2.029 21.966", "Ga 6.035 6.034 21.966", "Ga 2.028 6.034 21.971", "Ga 6.035 2.030 21.970", "As 4.029 2.021 23.383", "As 0.021 6.025 23.382", "As 4.034 6.041 23.383", "As 0.027 2.036 23.382", "Ga 0.025 0.023 24.774", "Ga 4.032 4.031 24.780", "Ga 4.033 0.024 24.811", "Ga 0.023 4.031 24.815", "As 2.009 0.015 26.208", "As 6.016 4.022 26.214", "As 6.057 0.032 26.208", "As 2.046 4.040 26.213", "Ga 2.028 2.024 27.604", "Ga 6.036 6.038 27.604", "Ga 2.028 6.038 27.644", "Ga 6.036 2.023 27.644", "As 4.010 1.922 29.026", "As 0.003 5.949 29.034", "As 4.054 6.141 29.026", "As 0.047 2.116 29.034", "In 0.028 0.025 30.558", "In 4.042 4.031 30.537", "Ga 4.036 0.024 30.568", "Ga 0.030 4.033 30.557", "P 2.122 -0.095 31.983", "P 6.129 3.931 32.038", "P 5.949 0.147 31.982", "P 1.950 4.135 32.033", "In 2.087 1.969 33.425", "In 5.984 6.098 33.425", "Ga 2.065 6.071 33.473", "Ga 6.006 1.995 33.474", "P 4.116 1.926 34.913", "P 0.098 5.950 34.871", "P 3.954 6.142 34.911", "P -0.043 2.124 34.870", "In 0.030 0.030 36.350", "In 4.034 4.034 36.311", "Ga 4.035 0.027 36.358", "Ga 0.027 4.036 36.370", "P 2.122 -0.064 37.769", "P 6.106 3.942 37.755", "P 5.949 0.116 37.767", "P 1.962 4.125 37.756", "In 2.032 2.034 39.177", "In 6.032 6.033 39.177", "Ga 2.036 6.034 39.187", "Ga 6.029 2.032 39.186", "P 4.115 1.942 40.600", "P 0.110 5.946 40.590", "P 3.950 6.124 40.601", "P -0.061 2.119 40.591", "In 0.023 0.025 42.006", "In 4.030 4.032 42.018", "Ga 4.030 0.026 42.020", "Ga 0.023 4.033 42.016", "P 2.109 -0.062 43.429", "P 6.121 3.947 43.431", "P 5.952 0.112 43.429", "P 1.939 4.118 43.432", "In 2.025 2.028 44.847", "In 6.036 6.037 44.847", "Ga 2.025 6.037 44.848", "Ga 6.036 2.029 44.848", "P 4.116 1.944 46.262", "P 0.109 5.952 46.266", "P 3.945 6.122 46.262", "P -0.063 2.115 46.266", "In 0.024 0.026 47.685", "In 4.032 4.033 47.681", "Ga 4.031 0.026 47.678", "Ga 0.024 4.033 47.680", "P 2.117 -0.058 49.097", "P 6.123 3.949 49.097", "P 5.946 0.111 49.097", "P 1.940 4.118 49.097", "In 2.029 2.030 50.516", "In 6.036 6.037 50.516", "Ga 2.029 6.037 50.511", "Ga 6.035 2.030 50.511", "P 4.121 1.955 51.931", "P 0.114 5.962 51.930", "P 3.944 6.113 51.931", "P -0.063 2.106 51.930", "In 0.026 0.027 53.370", "In 4.033 4.034 53.371", "Ga 4.033 0.027 53.325", "Ga 0.026 4.034 53.324", "P 2.139 -0.046 54.765", "P 6.147 3.961 54.765", "P 5.927 0.101 54.764", "P 1.919 4.108 54.764", "In 2.030 2.031 56.206", "In 6.038 6.038 56.206", "Ga 2.030 6.038 56.151", "Ga 6.037 2.031 56.151", "Cu 8.052 4.037 33.453"]}, "run_times": ["r²SCAN relaxation in our DFT code, 31 runs (160 to 161 atoms): 186 to 823 s each on 16 vCPUs (AMD EPYC, Intel Xeon).", "search of the dopant's sites with the learned potential PET-MAD (160 atoms): 309 s on 16 vCPUs (AMD EPYC).", "r²SCAN relaxation in our DFT code, 10 runs (161 to 321 atoms): 185 to 895 s each on 32 vCPUs (AMD EPYC).", "r²SCAN single point in our DFT code, 13 runs (160 to 161 atoms): 219 to 540 s each on 32 vCPUs (AMD EPYC).", "HSE06 single point in our DFT code, 10 runs (160 to 161 atoms): 162 to 236 s each on 32 vCPUs (AMD EPYC).", "r²SCAN single point in our DFT code, 10 runs (160 to 161 atoms): 83 to 127 s each on 16 vCPUs (AMD EPYC, Intel Xeon).", "r²SCAN single point in our DFT code, 4 runs (320 to 321 atoms): 559 to 650 s each on 60 vCPUs (Intel Xeon).", "r²SCAN band edges of a bulk crystal in our DFT code, 4 runs (2 to 8 atoms): 2 to 15 s each on 16 vCPUs (AMD EPYC).", "HSE06 band edges of a bulk crystal in our DFT code, 2 runs (2 to 8 atoms): 8 to 30 s each on 16 vCPUs (AMD EPYC)."]}